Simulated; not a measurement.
{"formula": "BaSrMgTe3", "space_group": "Pnma", "property": "spin–orbit splittings at the band edges", "method": {"name": "r²SCAN with spin–orbit coupling", "program": "dft", "known_error": "In our tests on 11 semiconductors with no atom heavier than tellurium, r²SCAN's split-off energies were typically 5% under the measured ones (in Carrier and Wei, arXiv:cond-mat/0403409), while its gaps are usually too narrow, and its spin splittings have had only one test against measurement (Sakano et al., arXiv:1205.3005)."}, "notes": ["The bands, and so the gap, were made self-consistent with spin–orbit coupling, with no atom moved.", "The crystal has an inversion, which with time reversal keeps every level twofold, so no band's spins are split.", "The remaining notes are on the crystal's structure and ground state.", "The gap in r²SCAN+rVV10 is typically 20 to 30% too narrow, by our tests.", "With spin–orbit coupling a gap in r²SCAN+rVV10 is usually too narrow, so it needn't be nearer the real one than the gap without."], "caution": "Some of these results are doubtful; see the notes after them.", "structure": {"cell": {"a": 9.724, "b": 4.729, "c": 18.441}, "sites": [["Ba", "4c", 0.0744, 0.25, 0.2089], ["Sr", "4c", 0.2477, 0.25, 0.9597], ["Mg", "4c", 0.1257, 0.25, 0.6328], ["Te", "4c", 0.0128, 0.25, 0.4044], ["Te", "4c", 0.192, 0.25, 0.7793], ["Te", "4c", 0.3783, 0.25, 0.5646]], "relaxed_in": "r²SCAN+rVV10", "starting_structure": "a calculated one from the Open Quantum Materials Database"}, "values": {"r²SCAN_gap_without_the_coupling_eV": 1.96, "r²SCAN_gap_with_the_coupling_eV": 1.74, "valence_top_at": "Γ", "conduction_bottom_at": "Γ", "valence_spin_splitting_meV": 0, "valence_spin_splitting_coefficient_α_eV_Å": 0, "conduction_spin_splitting_meV": 0, "conduction_spin_splitting_coefficient_α_eV_Å": 0}, "ground_state": {"method": "r²SCAN+rVV10", "program": "dft", "energy_above_hull_meV_per_atom": 31, "magnetic_order": "none"}, "notes_on_the_results": {"notes": ["Without the coupling, the valence edge at Γ has three levels within 260 meV. With it, the second pair of levels there lies 130 meV lower than the first, and the third 374 meV lower. The closest fit to one threefold level has a split-off energy of 225 meV. That doesn't count as a value, since without the coupling another level lies only 122 meV beyond them, and may be among those pairs.", "Without the coupling, the conduction edge isn't a threefold level that lies clear of the other bands, so it gets no split-off energy.", "The remaining notes are on the crystal's structure and ground state.", "The ground state's band edges weren't searched for again with spin–orbit coupling, so its gap with that may be too wide."]}, "run_times": {"this_property": ["r²SCAN single point (24 atoms, 12 k-points): 23 s on 4 vCPUs (AMD EPYC).", "r²SCAN single point (24 atoms, 60 k-points): 16 s on 16 vCPUs (AMD EPYC).", "r²SCAN single point with band energies (24 atoms, 12 k-points, bands at 36 k-points): 26 s on 16 vCPUs (AMD EPYC).", "r²SCAN single point with band energies (24 atoms, 12 k-points, bands at 4 k-points): 13 s on 4 vCPUs (AMD EPYC).", "r²SCAN+SOC single point with band energies (24 atoms, 12 k-points, with a search for the band edges over many further k-points): 41 s on 16 vCPUs (AMD EPYC).", "Together these used 25 vCPU-minutes."]}}